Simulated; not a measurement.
{"formula": "Y2Ir3AuGe4", "space_group": "P-4m2", "property": "band gap", "method": {"name": "HSE06, without phonons or spin–orbit coupling", "program": "dft", "known_error": "In our tests HSE06 closed several narrow gaps, of up to 0.3 eV, and an optical one of 0.75 eV. A zero can also be false where the real crystal has a lower symmetry."}, "structure": {"cell": {"a": 4.237, "c": 10.162}, "sites": [["Y", "2g", 0, 0.5, 0.2613], ["Ir", "1a", 0, 0, 0], ["Ir", "2g", 0, 0.5, 0.6246], ["Au", "1b", 0.5, 0.5, 0], ["Ge", "1c", 0.5, 0.5, 0.5], ["Ge", "1d", 0, 0, 0.5], ["Ge", "2g", 0, 0.5, 0.8589]], "relaxed_in": "r²SCAN", "starting_structure": "a calculated one from the Alexandria database"}, "values": {"band_gap_eV": 0.0, "band_gap_with_spin_orbit_eV": null}, "ground_state": {"method": "r²SCAN", "program": "dft", "energy_above_hull_meV_per_atom": 77, "band_gap_eV": 0.0, "band_gap_with_spin_orbit_eV": 0.0, "magnetic_order": "none"}, "notes_on_the_results": {"notes": ["HSE06 with spin–orbit coupling wasn't run, since so plain a metal would have no gap with it either."]}, "run_times": {"this_property": ["HSE06 single point with band energies (10 atoms, 147 k-points, bands at 6 k-points): 77 s on 16 vCPUs (Intel Xeon)."]}}